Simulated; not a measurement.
{"formula": "C8H16N2O6S", "space_group": "C2/c", "property": "electric field gradients and quadrupole couplings", "method": {"name": "r²SCAN+rVV10", "program": "dft", "known_error": "In our tests on 74 crystals, 83 quadrupole couplings of various elements lay typically 10% from the measured ones, and within 25% four times in five, though small ones can be far off."}, "notes": ["The gradients are for atoms at rest. Vzz is the tensor's principal value of largest size. A coupling is the size of eQVzz/h, for the isotope's tabulated quadrupole moment Q (Stone, IAEA, INDC(NDS)-0833, 2021). A site's number counts its element's sites in the structure's order.", "Our tests had no ²H, and no ¹⁴N in a molecule. Where water or a CH₃, NH₃ or NH₄ group turns, a measured coupling is an average, and can be far smaller.", "The remaining notes are on the crystal's structure and ground state.", "In a crystal of molecules, the gap in r²SCAN+rVV10 was typically 35 to 45% narrower than by G₀W₀ in our tests."], "caution": "Some of these results are doubtful; see the notes after them.", "values": {"sites": {"C1": {"Vzz_1e21_V_per_m2": 2.53, "asymmetry": 0.16}, "C2": {"Vzz_1e21_V_per_m2": 3.2, "asymmetry": 0.37}, "C3": {"Vzz_1e21_V_per_m2": -2.1, "asymmetry": 0.33}, "C4": {"Vzz_1e21_V_per_m2": 3.46, "asymmetry": 0.21}, "H1": {"Vzz_1e21_V_per_m2": 2.68, "asymmetry": 0.06, "isotope": "2H", "quadrupole_coupling_size_MHz": 0.186, "highest_NQR_line_MHz": 0.142}, "H2": {"Vzz_1e21_V_per_m2": 2.54, "asymmetry": 0.02, "isotope": "2H", "quadrupole_coupling_size_MHz": 0.176, "highest_NQR_line_MHz": 0.133}, "H3": {"Vzz_1e21_V_per_m2": 2.84, "asymmetry": 0.05, "isotope": "2H", "quadrupole_coupling_size_MHz": 0.197, "highest_NQR_line_MHz": 0.15}, "H4": {"Vzz_1e21_V_per_m2": 2.63, "asymmetry": 0.07, "isotope": "2H", "quadrupole_coupling_size_MHz": 0.182, "highest_NQR_line_MHz": 0.139}, "H5": {"Vzz_1e21_V_per_m2": 2.32, "asymmetry": 0.02, "isotope": "2H", "quadrupole_coupling_size_MHz": 0.16, "highest_NQR_line_MHz": 0.121}, "H6": {"Vzz_1e21_V_per_m2": 2.25, "asymmetry": 0.05, "isotope": "2H", "quadrupole_coupling_size_MHz": 0.155, "highest_NQR_line_MHz": 0.118}, "H7": {"Vzz_1e21_V_per_m2": 3.09, "asymmetry": 0.14, "isotope": "2H", "quadrupole_coupling_size_MHz": 0.214, "highest_NQR_line_MHz": 0.168}, "H8": {"Vzz_1e21_V_per_m2": 3.35, "asymmetry": 0.13, "isotope": "2H", "quadrupole_coupling_size_MHz": 0.231, "highest_NQR_line_MHz": 0.181}, "O1": {"Vzz_1e21_V_per_m2": -12.0, "asymmetry": 0.7, "isotope": "17O", "quadrupole_coupling_size_MHz": 7.44, "highest_NQR_line_MHz": 2.07}, "O2": {"Vzz_1e21_V_per_m2": -11.6, "asymmetry": 0.75, "isotope": "17O", "quadrupole_coupling_size_MHz": 7.19, "highest_NQR_line_MHz": 1.98}, "O3": {"Vzz_1e21_V_per_m2": -12.6, "asymmetry": 0.83, "isotope": "17O", "quadrupole_coupling_size_MHz": 7.77, "highest_NQR_line_MHz": 2.11}, "N": {"Vzz_1e21_V_per_m2": 3.03, "asymmetry": 0.11, "Vzz_axis": "towards a neighbouring C", "isotope": "14N", "quadrupole_coupling_size_MHz": 1.5, "highest_NQR_line_MHz": 1.16}, "S": {"Vzz_1e21_V_per_m2": 15.7, "asymmetry": 0.48, "isotope": "33S", "quadrupole_coupling_size_MHz": 26.3, "highest_NQR_line_MHz": 13.7}}}, "structure": {"cell": {"a": 11.13, "b": 11.698, "c": 10.062, "beta": 121.01}, "sites": [["C", "8f", 0.0428, 0.0013, 0.3313], ["C", "8f", 0.0422, 0.4827, 0.9635], ["C", "8f", 0.0741, 0.11, 0.3929], ["C", "8f", 0.1518, 0.146, 0.5575], ["H", "8f", 0.0266, 0.4729, 0.6615], ["H", "8f", 0.0368, 0.3105, 0.0055], ["H", "8f", 0.0777, 0.0753, 0.9018], ["H", "8f", 0.122, 0.4535, 0.4856], ["H", "8f", 0.1676, 0.3477, 0.9753], ["H", "8f", 0.1797, 0.3795, 0.1485], ["H", "8f", 0.2114, 0.3072, 0.7654], ["H", "8f", 0.2357, 0.0748, 0.1459], ["O", "8f", 0.1331, 0.2478, 0.5858], ["O", "8f", 0.231, 0.0747, 0.6591], ["O", "8f", 0.2487, 0.3445, 0.8673], ["N", "8f", 0.1122, 0.3721, 0.0285], ["S", "4e", 0, 0.2119, 0.25]], "relaxed_in": "r²SCAN+rVV10", "starting_structure": "a measured one from the Crystallography Open Database"}, "ground_state": {"method": "r²SCAN+rVV10", "program": "dft", "energy_above_hull_meV_per_atom": 104, "magnetic_order": "none"}, "notes_on_the_results": {"notes": ["Among the atoms of N, Vzz lies along 2 different directions.", "By Löwdin's projections, N's p orbital along the axis of Vzz holds 1.25 electrons, and the two across it 1.42 each on average. These counts move charge from anions to cations, so they compare only between sites with like neighbours, and to about 0.03 electron. In our tests an imbalance of under 0.2 electron followed the gradient poorly.", "Where the asymmetry is near 1, Vzz's sign and axis say little."]}, "run_times": {"this_property": ["r²SCAN+rVV10 single point with electric field gradients (66 atoms, 75 k-points): 17 s on 16 vCPUs (Intel Xeon).", "r²SCAN+rVV10 single point (66 atoms, 75 k-points): 32 s on 16 vCPUs (Intel Xeon).", "Together these used 13 vCPU-minutes."]}}